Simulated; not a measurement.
{"formula": "Mg3CdTe4", "space_group": "P-43m", "property": "Raman spectrum", "method": {"name": "harmonic modes at Γ, from force constants by displacements in r²SCAN+rVV10, and Born charges and Raman tensors by perturbation theory in r²SCAN, with Placzek's formula for a powder's areas at 532 nm and 300 K, off resonance", "program": "The DFT code, with our own scripts for the modes, their symmetries and their areas", "known_error": "In our tests on 40 insulators, half of 110 measured Raman lines were met within 1.4%, and nine in ten within 7%; the line of largest area was the one that is measured strongest in 8 of 10 crystals (whose spectra we took from memory), and no efficiency was set against a measured one."}, "notes": ["Strongest means of largest area. Widths aren't calculated, and a narrow line may stand taller.", "The values leave out spin–orbit coupling.", "The remaining notes are on the crystal's structure and ground state.", "The gap in r²SCAN+rVV10 is typically 20 to 30% too narrow, by our tests.", "With spin–orbit coupling a gap in r²SCAN+rVV10 is usually too narrow, so it needn't be nearer the real one than the gap without."], "caution": "Some of these results are doubtful; see the notes after them.", "structure": {"cell": {"a": 6.458}, "sites": [["Mg", "3c", 0, 0.5, 0.5], ["Cd", "1a", 0, 0, 0], ["Te", "4e", 0.253, 0.253, 0.253]], "relaxed_in": "r²SCAN+rVV10", "starting_structure": "an ordered model of a disordered alloy, made by putting other elements into a structure from the Materials Project or the Crystallography Open Database and relaxing it with the learned potential PET-OMat"}, "values": {"lines_allowed_by_symmetry": 6, "strongest_line_cm-1": 127, "strongest_line_percent_of_area": 77, "strongest_line_efficiency_1e-9_per_cm_per_sr": 130, "total_efficiency_1e-9_per_cm_per_sr": 170, "lines": [{"frequency_cm-1": 44, "symmetry": "T2", "area_percent_of_strongest": null, "kinetic_energy_and_motion": "Te 59%, Cd 32%"}, {"frequency_cm-1": 124, "symmetry": "E", "area_percent_of_strongest": 17, "kinetic_energy_and_motion": "Te 100%"}, {"frequency_cm-1": 127, "symmetry": "A1", "area_percent_of_strongest": 100, "kinetic_energy_and_motion": "Te 100%"}, {"frequency_cm-1": 140, "symmetry": "T2", "area_percent_of_strongest": 6, "kinetic_energy_and_motion": "Cd 51%, Te 49%; stretches Cd–Te"}, {"frequency_cm-1": 244, "symmetry": "T2", "area_percent_of_strongest": 4, "kinetic_energy_and_motion": "Mg 84%, Te 16%; stretches Mg–Te"}, {"frequency_cm-1": 273, "symmetry": "T2", "area_percent_of_strongest": 3, "kinetic_energy_and_motion": "Mg 97%; stretches Mg–Te"}], "optical_modes_by_where_symmetry_allows_them": {"Raman": "A1 + E", "Raman and infrared": "4T2", "neither Raman nor infrared": "2T1"}, "mean_electronic_permittivity": 5.49}, "ground_state": {"method": "r²SCAN+rVV10", "program": "dft", "energy_above_hull_meV_per_atom": 2, "magnetic_order": "none"}, "notes_on_the_results": {"notes": ["Its lines under 50 cm⁻¹ aren't counted among the strongest, in the shares or in the efficiencies. They lie close to the laser's own line, and their areas go nearly as the inverse square of an unsure frequency. As calculated, and in percent of the strongest line above 50 cm⁻¹, the area is 477 at 44 cm⁻¹.", "With a least direct gap of only 2.41 eV in r²SCAN+rVV10, the Raman strengths are rough, and in our test a gap of 1.2 eV gave ZnO the wrong strongest line. They grow fast as a gap narrows, so any error in the gap shows in them, and a laser of 2.33 eV that is near the real gap, or above it, gives other strengths, by resonance.", "Polar modes are given at their transverse frequencies, with only the Raman area that is scattered within about 15 cm⁻¹ of those. Their longitudinal and oblique waves scatter at other frequencies, up to 287 cm⁻¹, and are left out of the lines, the total and the shares.", "A separate calculation of its harmonic spectrum, by frozen waves, found no imaginary mode at its own wavevectors."]}, "run_times": {"this_property": ["r²SCAN+rVV10 finite-difference Γ-point phonons with their ground state (8 atoms, 54 k-points): 14 s on 16 vCPUs (AMD EPYC).", "r²SCAN DFPT permittivity and Born charges with their ground state (8 atoms, 54 k-points, 54-point k-mesh for the density and further k-points of its own for the field's response): 31 s on 4 vCPUs (AMD EPYC).", "r²SCAN DFPT Raman tensors and χ⁽²⁾ with their ground state (8 atoms, 4×4×4 k-mesh, 5×5×5 k-mesh for the density and further k-points of its own for the field's response): 61 s on 16 vCPUs (AMD EPYC).", "Together these used 22 vCPU-minutes."]}}